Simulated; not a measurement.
{"formula": "NdMn4Al8", "space_group": "I4/mmm", "property": "altermagnetism and spin splitting", "method": {"name": "r²SCAN", "program": "our DFT code", "known_error": "Its classing of a given order agreed with a second analysis for all 137 antiferromagnets in our tests, so it is as sure as the calculated order and structure."}, "notes": ["The class leaves out the moments of the 4f electrons that are held in the core, and so holds only while those have no order of their own.", "The remaining notes are on the crystal's structure and ground state.", "Nd is calculated as trivalent, with its 4f electrons held in the core, so their moment and levels are left out. Its PAW file is pslibrary's, regenerated with an added f projector that was set by agreement with VASP.", "A non-collinear magnetic order, of which none was calculated, may be lower.", "r²SCAN can give a metal moments that are too large, or that the real one lacks, and can choose the wrong order."], "caution": "The crystal's structure or ground state is in some doubt; see the notes after the results.", "values": {"is_altermagnet_without_4f_moments": false, "largest_spin_moment_within_a_sphere_without_4f_moments_μB": 2.86, "best_other_order_less_best_altermagnet_meV_per_magnetic_atom": -58}, "structure": {"cell": {"a": 8.976, "c": 5.118}, "sites": [["Nd", "2a", 0, 0, 0], ["Mn", "8f", 0.25, 0.25, 0.25], ["Al", "8i", 0.3444, 0, 0], ["Al", "8j", 0.2762, 0.5, 0]], "relaxed_in": "r²SCAN", "starting_structure": "a calculated one from the Materials Project"}, "ground_state": {"method": "r²SCAN", "program": "our DFT code", "energy_above_hull_meV_per_atom": 9, "magnetic_order_without_4f_moments": "antiferromagnetic"}, "notes_on_the_results": {"notes": ["In the calculated order, spins are opposed in all of the Mn–Mn pairs at 2.56 Å. The real crystal's pattern can be another.", "It isn't an altermagnet, since a translation takes one spin's atoms to the other's, which makes the two spins' bands the same at every k-point. Of the orders that were searched, the best altermagnet lies 58 meV per Mn higher. That compares the best order of each sort on the structure and k-points of the search's rougher runs, and so leaves out what each gains by relaxing.", "The remaining notes are on the crystal's structure and ground state.", "Against the structure on which the magnetic orders were first compared, the lowest one's relaxation strains the crystal by up to 2.0% and shifts atoms by up to 0.04 Å."]}}